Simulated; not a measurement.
{"formula": "Ni4IrPt5", "space_group": "P4/mmm", "property": "Mössbauer parameters", "of": {"nucleus": "193Ir"}, "method": {"name": "r²SCAN", "program": "dft", "known_error": "These runs use the DFT code's usual PAW data, as the ground state did."}, "notes": ["The hyperfine field rests on the calculated magnetic order, leaves out its orbital and dipolar parts, which can be as large, and isn't given as a value. It has hardly been tested at this nucleus, and may be several times off.", "Spin–orbit coupling is left out, which can move the gradients at and beside Ir and Pt. In our tests it moved some heavy elements' by next to nothing, and Bi's in Bi₂Se₃ by over half.", "The gradients are those of the magnetic state, whose order, uneven filling of the orbitals or slight distortion can give a site a gradient or an asymmetry that the structure's symmetry forbids.", "The remaining notes are on the crystal's structure and ground state.", "r²SCAN can give a metal moments that are too large, or that the real one lacks, and can choose the wrong order."], "caution": "The crystal's structure or ground state is in some doubt; see the notes after the results.", "structure": {"cell": {"a": 2.717, "c": 18.206}, "sites": [["Ni", "2g", 0, 0, 0.2066], ["Ni", "2g", 0, 0, 0.4022], ["Ir", "1a", 0, 0, 0], ["Pt", "1d", 0.5, 0.5, 0.5], ["Pt", "2h", 0.5, 0.5, 0.1086], ["Pt", "2h", 0.5, 0.5, 0.3042]], "relaxed_in": "r²SCAN", "starting_structure": "a calculated one from the Alexandria database"}, "values": {"sites": {"Ir": {"isomer_shift_mm_per_s": -0.42, "quadrupole_splitting_mm_per_s": 0.24, "Vzz_1e21_V_per_m2": 1.53, "asymmetry": 0, "Vzz_axis": "along c", "contact_hyperfine_field_T": null}}}, "ground_state": {"method": "r²SCAN", "program": "dft", "energy_above_hull_meV_per_atom": 45, "magnetic_order": "ferromagnetic", "kind_of_order_is_decided_in_this_method": false}, "notes_on_the_results": {"notes": ["The parameters are for atoms at rest. Velocities are for the γ ray of 73 keV. The splitting has the sign of eQVzz, for the ground level's tabulated quadrupole moment Q of +751 mb (Stone, IAEA, INDC(NDS)-0833, 2021).", "At Ir, a coarser mesh of k-points changes the quadrupole splitting by 0.02 mm/s.", "At Ir the calculation gives a contact hyperfine field of −18.5 T, counted as positive along the crystal's net spin moment.", "By Löwdin's projections in the DFT code, Ir's d orbitals hold 7.93 electrons, and dxy + dx²−y² − (dxz + dyz)/2 − dz² is −0.02, with z along the axis of Vzz. These counts move charge from anions to cations, so they compare only between sites with like neighbours, and to about 0.03 electron. A positive imbalance makes Vzz more positive, but uneven p orbitals, which aren't counted, often outweigh it.", "The isomer shift is against Ir metal, from the density at the nucleus by a straight line that is fitted to the measured shifts of 7 sites. So few sites make the known error itself unsure, and five of them are complex ions, which we calculated in salts of our own choice.", "The remaining notes are on the crystal's structure and ground state.", "The magnetic order is undecided, since the lowest states are too close to rank with confidence."]}, "run_times": {"this_property": ["r²SCAN single point with electric field gradients (10 atoms, 2,904 k-points, spin-polarised): 80 s on 16 vCPUs (Intel Xeon).", "r²SCAN single point with electric field gradients on a coarser k-mesh as a check (10 atoms, 1,444 k-points, spin-polarised): 6.2 min on 4 vCPUs (Intel Xeon).", "r²SCAN single point (10 atoms, 676 k-points, spin-polarised): 1.9 min on 4 vCPUs (AMD EPYC).", "Together these used 54 vCPU-minutes."]}}